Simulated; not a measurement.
{"formula": "CmCoH6", "space_group": "R-3m", "property": "band gap", "method": {"name": "HSE06, without phonons or spin–orbit coupling, but for the values that name the coupling", "program": "dft", "known_error": "We have no test on such magnets, and in our tests on four magnetic dioxides of actinides HSE06 missed the measured gap by 0.3 eV on average."}, "notes": ["The least direct gap is taken within one spin.", "If this gap lies between the filled and the empty d levels of Co, HSE06 may overstate it, since in pyrite it sets such levels over 1 eV farther apart than GW does (Zhang and Jiang, 2021, Front. Chem. 9, 747972).", "That is with the moments along c, and is only an estimate, since a magnet's band edges may be other states in the two methods.", "Coordinates of k are in the reciprocal axes of the conventional cell.", "The remaining notes are on the crystal's structure and ground state.", "Nearly all the compounds of Cm from which the hull is built are copies of like elements' compounds, so a missing competing phase is likelier than usual.", "r²SCAN can choose the wrong magnetic order, or give one to a crystal that really has none."], "caution": "The crystal's structure or ground state is in some doubt; see the notes after the results.", "values": {"band_gap_eV": 1.78, "gap_type": "indirect", "valence_top_at": "Γ", "conduction_bottom_at": "zone-boundary point k = (0, 0.5, 1)", "least_direct_gap_eV": 2.87, "least_direct_gap_at": "Γ", "band_gap_with_spin_orbit_eV": 1.62}, "structure": {"cell": {"a": 4.378, "c": 11.18}, "sites": [["Cm", "3a", 0, 0, 0], ["Co", "3b", 0, 0, 0.5], ["H", "18h", 0.1671, 0.8329, 0.241]], "relaxed_in": "r²SCAN", "starting_structure": "a guess, made by putting other elements into another crystal's structure, with its cell estimated from like compounds, by learned potentials and a fit to DFT's volumes"}, "ground_state": {"method": "r²SCAN", "program": "dft", "energy_above_hull_meV_per_atom": 0, "band_gap_eV": 1.18, "band_gap_with_spin_orbit_eV": 1.02, "magnetic_order": "ferromagnetic", "kind_of_order_is_decided_in_this_method": false}, "notes_on_the_results": {"notes": ["Both edges belong to the majority spin.", "The gap with spin–orbit coupling is HSE06's, less the 0.16 eV that the coupling takes from the gap in r²SCAN on this structure.", "The remaining notes are on the crystal's structure and ground state.", "The magnetic order is undecided, since the lowest states are too close to rank with confidence.", "The gap depends on the order: in r²SCAN and on the same k-points, another state, with opposed spins and no net moment, has a gap that is 0.67 eV wider."]}, "run_times": {"this_property": ["HSE06 single point with band energies (8 atoms, 5×5×5 k-mesh, bands at 2 k-points, spin-polarised): 26 s on 16 vCPUs (Intel Xeon)."]}}